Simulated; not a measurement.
{"formula": "LiPd2Ge", "space_group": "Fm-3m", "property": "relaxed structure and formation energy", "method": {"name": "r²SCAN", "program": "dft", "known_error": "On alloys and other crystals with few anions or none in our tests, it missed measured formation enthalpies by 0.05 eV per atom and volumes by 1.5% on average. Its competing phases and elements may have used one too. Put on one zero, their energies agreed within 0.13 meV per atom in nine of ten, but about one magnetic run in fifty ended in another state."}, "notes": ["A learned potential took the relaxation's first steps, and DFT finished it. No distortion of lower symmetry was looked for, except any that an order of spins or orbitals brings, so the crystal may be unstable against one.", "The hull is built from a list of measured and predicted phases of these elements, in the same method. Most of those were relaxed by a learned potential and then loosely by DFT, which in a few left the potential's cell as it was.", "In our tests the cohesive energies of 22 transition metals missed by 0.4 eV per atom on average, and a compound carries its elements' errors in proportion.", "The states at the Fermi level are averaged over about 0.1 eV.", "Our list of phases has no other structure of this formula, so none was compared."], "values": {"formation_energy_eV_per_atom": -0.584, "energy_above_hull_meV_per_atom": 0, "cohesive_energy_eV_per_atom": 4.0, "band_gap_eV": 0.0, "states_at_fermi_level_per_eV_per_atom": 0.41, "unenhanced_sommerfeld_coefficient_mJ_per_K2_per_mol_of_atoms": 0.96, "density_g_per_cm3": 8.88, "volume_Å3_per_atom": 13.67, "magnetic_order": "none", "dimensions_of_bonding": 3, "is_polar": false, "nearest_neighbours_Å": {"Li–Pd": 2.61, "Pd–Ge": 2.61}, "neighbours": {"Li": "8 Pd at 2.61 Å and 6 Ge at 3.01 Å", "Pd": "4 Ge at 2.61 Å, 4 Li at 2.61 Å and 6 Pd at 3.01 Å", "Ge": "8 Pd at 2.61 Å and 6 Li at 3.01 Å"}, "lowest_mixture_of_other_formulas": [{"formula": "Li3Pd3Ge2", "space_group": "R3m", "share_of_atoms": 0.4, "formation_energy_eV_per_atom": -0.584, "structure_is_from": "Alexandria"}, {"formula": "Pd2Ge", "space_group": "P-62m", "share_of_atoms": 0.3, "formation_energy_eV_per_atom": -0.522, "structure_is_from": "the Materials Project"}, {"formula": "Li2Pd3Ge", "space_group": "P-3m1", "share_of_atoms": 0.3, "formation_energy_eV_per_atom": -0.569, "structure_is_by_analogy": true}], "energy_above_that_mixture_meV_per_atom": -23}, "structure": {"cell": {"a": 6.025}, "sites": [["Li", "4a", 0, 0, 0], ["Pd", "8c", 0.25, 0.25, 0.25], ["Ge", "4b", 0.5, 0.5, 0.5]], "relaxed_in": "r²SCAN", "before_relaxation": {"source": "a calculated one from the Materials Project", "space_group": "Fm-3m", "cell": {"a": 6.024}, "sites": [["Li", "4a", 0, 0, 0], ["Pd", "8c", 0.25, 0.25, 0.25], ["Ge", "4b", 0.5, 0.5, 0.5]]}}, "measured": ["The measured Debye temperature is 244 K, from the heat capacity's T³ term, on a polycrystal (Górnicka et al., Physical Review B, 2020).", "The measured superconducting critical temperature is 1.96 K (quoted by Ahmad et al., arXiv:2409.20221, 2024)."], "notes_on_the_results": {"notes": ["The formation energy is relative to bcc Li, fcc Pd (ferromagnetic in r²SCAN, unlike the real metal; the moments lower it by about 10 meV per atom) and diamond Ge.", "The relaxed crystal is itself among the listed phases, one from the Materials Project, and the Materials Project or the COD lists a sample in its space group.", "No lower state came from starting with parallel spins."]}, "run_times": {"relaxation_and_ground_state": ["r²SCAN single point, 4 runs (4 atoms): from 5 s (6×6×6 k-mesh, spin-polarised) to 7 s (8×8×8 k-mesh, spin-polarised, light settings) on 4 vCPUs (AMD EPYC), summing to 22 s.", "r²SCAN relaxation, 2 runs (4 atoms, 5 steps): 6 s (9×9×9 k-mesh) and 11 s (16×16×16 k-mesh) on 4 vCPUs (AMD EPYC).", "r²SCAN single point with band energies (4 atoms, 9×9×9 k-mesh, bands at 145 k-points): 7 s on 4 vCPUs (AMD EPYC).", "Together these used 3.1 vCPU-minutes."]}}